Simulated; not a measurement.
{"formula": "Ni6Cu5Al", "space_group": "Immm", "property": "magnetic ground state among collinear orders", "method": {"name": "r²SCAN", "program": "dft", "known_error": "On metals of V to Ni other than oxides and halides in our tests, it told rightly whether a magnet has a net moment or is an antiferromagnet in 82 of 96, made strong magnets' net moments 14% too large on average, and gave moments to 13 of 22 that have no magnetic order. Its competing phases and elements may have used any of our builds. Put on one zero, their energies agreed within 0.13 meV per atom in nine of ten, but about one magnetic run in fifty ended in another state."}, "notes": ["The moments are spins alone, and a site's is that within a sphere whose radius is about 0.4 of its atom's shortest bond.", "A label such as Ni1 counts that element's sites, in the structure's order.", "Plain r²SCAN's moments in the antiferromagnetic metals that we tested were about right where the measured ones are large, but 1 to 2 μB too high where those are about 2 μB or less. Plain r²SCAN also gives moments, small or large, to many metals that have no magnetic order."], "caution": "Some of these results are doubtful; see the notes after them.", "values": {"magnetic_order": "antiferromagnetic", "kind_of_order_is_decided_in_this_method": false, "net_moment_μB_per_formula_unit": 0.0, "site_moments_μB": {"Ni1": [0.13, -0.13], "Ni2": [0.08, -0.08]}, "list_of_orders": [{"order": "the ground state's order (spins opposed in all of the Ni2–Ni2 pairs at 2.53 Å)", "energy_meV_per_magnetic_atom": -0.5}, {"order": "parallel spins", "energy_meV_per_magnetic_atom": 0}, {"order": "no moments", "energy_meV_per_magnetic_atom": 0.1}]}, "structure": {"cell": {"a": 3.582, "b": 6.876, "c": 10.71}, "sites": [["Ni", "4g", 0, 0.2526, 0], ["Ni", "8l", 0, 0.2485, 0.3335], ["Cu", "2b", 0, 0.5, 0.5], ["Cu", "4i", 0, 0, 0.1654], ["Cu", "4j", 0.5, 0, 0.3299], ["Al", "2c", 0.5, 0.5, 0]], "relaxed_in": "r²SCAN", "starting_structure": "a calculated one from the Alexandria database"}, "ground_state": {"method": "r²SCAN", "program": "dft", "energy_above_hull_meV_per_atom": 67}, "notes_on_the_results": {"notes": ["By their coarse meshes of k-points, the list's energies can be several meV off.", "The magnetic order is undecided, since the lowest states are too close to rank with confidence. The values are for one of them. Spins are opposed in all of the Ni2–Ni2 pairs at 2.53 Å and in none of the Ni1–Ni1 pairs at 3.40 Å. The spins form (001) layers 1.8 Å apart, three up and three down. DFT often gives a metal weak moments that the real one lacks, so this one's may not be real.", "This is the lowest state found from 18 collinear starts. The list's distances and energies, per Ni, are from rougher runs with fewer k-points, on the structure relaxed from parallel spins. With the two compared states relaxed and with the full k-points, this state lies 0.3 meV per Ni below the state without moments."]}}